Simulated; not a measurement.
{"formula": "Ba2WO5", "space_group": "Pnma", "property": "lattice thermal conductivity", "of": {"temperature_K": 300}, "method": {"name": "the phonons' Boltzmann equation with three-phonon, four-phonon and isotope scattering, and wave-like tunnelling between branches, on forces from r²SCAN", "program": "The DFT code, phono3py 4.13 and FourPhonon 1.3, with our own scripts for the force constants", "known_error": "In our test of r²SCAN near 300 K on 7 crystals with such strongly damped phonons, it was typically a factor of 1.4 from the measured value, and mostly too low."}, "notes": ["The crystal is taken as perfectly ordered, and any mixing of its elements on one kind of site, as in a solid solution, would usually lower the conductivity, and greatly if their masses differ widely.", "The conductivity is a mean over directions, for the perfect lattice as it is at 0 K, whether or not that survives to this temperature.", "The force constants were fitted to the forces in 46 randomly displaced supercells, with Born charges found by perturbation theory with r²SCAN.", "The strongest bonds set the cubic forces' share, which says little of a loosely held atom.", "The carriers' medians are weighted by the heat that each mode carries, and that of the free path needn't be the product of the other two. These medians follow whichever modes still carry the heat, so more scattering can raise them.", "The carriers' speed along a direction is only its part that way, and the figures that name no direction are of the mean.", "Branches are counted from the lowest at each wavevector.", "The phonons' mesh has 147 wavevectors, and a listed mode's share of the heat is that of all its equivalent wavevectors together. The modes nearest Γ also stand for the longer waves that the mesh misses, so their shares, and those of the lowest frequencies, depend on the mesh.", "Tunnelling between branches is in the conductivity, and is left out of the shares of the heat and of the medians. Tunnelling isn't calculated again for any figure in grains, with one isotope or without four-phonon scattering.", "The grains' walls are taken to scatter every phonon.", "Wavevectors q are in the reciprocal axes of the conventional cell.", "The values leave out spin–orbit coupling.", "The remaining notes are on the crystal's structure and ground state.", "In a wide-gap oxide of Ti, V, Nb, Ta, Mo or W, the gap in r²SCAN is typically 0 to 15% below the measured edge of absorption, by our tests."], "caution": "Some of these results are doubtful; see the notes after them.", "values": {"conductivity_W_per_m_K": 1.5, "conductivity_by_axis_W_per_m_K": {"a": 1.2, "b": 2.3, "c": 1.0}, "isotopically_pure_conductivity_W_per_m_K": 1.5, "conductivity_in_100_nm_grains_W_per_m_K": 1.4, "lattice_thermal_diffusivity_mm2_per_s": 0.68, "isochoric_heat_capacity_MJ_per_m3_K": 2.19, "heat_carriers": {"median_free_path_nm": 4.8, "median_speed_km_per_s": 2.1, "median_lifetime_ps": 3.0, "percent_of_heat_capacity_that_carries_half_the_heat": 1.7}, "heat_carriers_along_the_best_direction": {"median_speed_km_per_s": 1.7, "median_lifetime_ps": 2.2, "percent_of_heat_capacity_that_carries_half_the_heat": 2.7}, "heat_carriers_along_the_worst_direction": {"median_speed_km_per_s": 1.7, "median_lifetime_ps": 5.0, "percent_of_heat_capacity_that_carries_half_the_heat": 0.28}, "frequency_below_which_heat_is_carried_cm-1": {"50%": 57, "90%": 346}, "percent_of_heat_by_frequency_cm-1": {"0 to 50": 44, "50 to 100": 26, "100 to 150": 6, "150 to 200": 4, "200 to 250": 3, "250 to 300": 3, "300 to 350": 5, "350 to 400": 3, "400 to 450": 2, "over 450": 4}, "percent_of_heat_by_branch": {"1": 17, "2": 18, "3": 7, "4": 4, "5": 5, "6": 3, "7 to 96": 46}, "modes_that_carry_the_most_heat": [{"branch": 5, "at": "q = (0, 0, 1/3)", "equivalent_wavevectors": 2, "frequency_cm-1": 44, "speed_km_per_s": 3.8, "lifetime_ps": 7.6, "percent_of_heat": 2.8}, {"branch": 1, "at": "q = (1/7, 1/7, 0)", "equivalent_wavevectors": 4, "frequency_cm-1": 26, "speed_km_per_s": 2.5, "lifetime_ps": 12, "percent_of_heat": 2.5}, {"branch": 2, "at": "q = (1/7, 0, 0)", "equivalent_wavevectors": 2, "frequency_cm-1": 16, "speed_km_per_s": 2.5, "lifetime_ps": 27, "percent_of_heat": 2.5}, {"branch": 3, "at": "q = (1/7, 0, 0)", "equivalent_wavevectors": 2, "frequency_cm-1": 28, "speed_km_per_s": 4.2, "lifetime_ps": 9.6, "percent_of_heat": 2.4}, {"branch": 1, "at": "q = (0, 1/7, 0)", "equivalent_wavevectors": 2, "frequency_cm-1": 18, "speed_km_per_s": 2.4, "lifetime_ps": 20, "percent_of_heat": 2.3}, {"branch": 2, "at": "q = (0, 1/7, 0)", "equivalent_wavevectors": 2, "frequency_cm-1": 21, "speed_km_per_s": 2.6, "lifetime_ps": 15, "percent_of_heat": 2.1}, {"branch": 7, "at": "q = (1/7, 1/7, 1/3)", "equivalent_wavevectors": 8, "frequency_cm-1": 62, "speed_km_per_s": 2.8, "lifetime_ps": 4.0, "percent_of_heat": 2.1}, {"branch": 2, "at": "q = (0, 0, 1/3)", "equivalent_wavevectors": 2, "frequency_cm-1": 24, "speed_km_per_s": 2.2, "lifetime_ps": 15, "percent_of_heat": 2.0}], "heat_capacity_weighted_anharmonic_linewidth_percent_of_frequency": 4.3, "cubic_forces_at_classical_thermal_displacements_percent_of_harmonic": 17, "four_phonon_percent_of_heat_carrying_phonons_scattering": 10, "tunnelling_percent_of_conductivity": 31}, "structure": {"cell": {"a": 7.422, "b": 5.736, "c": 11.533}, "sites": [["Ba", "4c", 0.0218, 0.25, 0.2144], ["Ba", "4c", 0.3229, 0.25, 0.9157], ["W", "4c", 0.322, 0.25, 0.5657], ["O", "4a", 0, 0, 0], ["O", "4c", 0.225, 0.25, 0.4092], ["O", "4c", 0.4734, 0.25, 0.6947], ["O", "8d", 0.1768, 0.0104, 0.6143]], "relaxed_in": "r²SCAN", "starting_structure": "a calculated one from the Materials Project"}, "ground_state": {"method": "r²SCAN", "program": "dft", "energy_above_hull_meV_per_atom": 0, "magnetic_order": "none"}, "notes_on_the_results": {"notes": ["The conductivity would be 8% higher without four-phonon scattering, and 1% lower in the relaxation-time approximation.", "Our own correction for the longest sound waves, which phono3py's mesh samples poorly, gives 10% of the conductivity.", "At 300 K its phonons are strongly damped. Heat then also shifts their frequencies, which is left out, and can change the value by a third or more.", "A separate calculation of its harmonic spectrum, by frozen waves, found no imaginary mode at its own wavevectors."]}, "run_times": {"this_property": ["Drawing of randomly displaced supercells: 2 s on 4 vCPUs (AMD EPYC).", "r²SCAN single point, 50 runs: from 7 s (96 atoms, 2 k-points) to 59 s (160 atoms, 6 k-points) on 16 vCPUs (AMD EPYC), summing to 18 min.", "r²SCAN DFPT permittivity and Born charges with their ground state (32 atoms, 16 k-points, 16-point k-mesh for the density and further k-points of its own for the field's response): 25 s on 16 vCPUs (AMD EPYC).", "phono3py and FourPhonon, phonon Boltzmann transport with three-phonon scattering and randomly sampled four-phonon processes, after a fit of force constants to given forces (32 atoms, 147 three-phonon q-points): 5.7 min on 16 vCPUs (AMD EPYC).", "Together these used 6.4 vCPU-hours."]}}